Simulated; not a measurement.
{"formula": "Fe3Ni4Ga", "space_group": "I4/mmm", "property": "relaxed structure and formation energy", "method": {"name": "r²SCAN", "program": "dft", "known_error": "On magnetic metals in our tests, it missed measured formation enthalpies by 0.08 eV per atom and volumes by 2% on average. Its competing phases and elements may have used any of our builds. Put on one zero, their energies agreed within 0.13 meV per atom in nine of ten, but about one magnetic run in fifty ended in another state."}, "notes": ["A learned potential took the relaxation's first steps, and DFT finished it. No distortion of lower symmetry was looked for, except any that an order of spins or orbitals brings, so the crystal may be unstable against one.", "The hull is built from a list of measured and predicted phases of these elements, in the same method. Most of those were relaxed by a learned potential and then loosely by DFT, which in a few left the potential's cell as it was.", "In our tests the cohesive energies of 22 transition metals missed by 0.4 eV per atom on average, and a compound carries its elements' errors in proportion.", "The states at the Fermi level are averaged over about 0.1 eV.", "A label such as Fe1 counts that element's sites, in the structure's order.", "The formation energy is relative to ferromagnetic bcc Fe, ferromagnetic fcc Ni and α-Ga.", "Our list of phases has no other structure of this formula, so none was compared.", "r²SCAN puts the magnetic metals Cr, Fe and Co too low in energy beside many of their compounds, so one that has been made can seem unstable, most of all where that element is among its competing phases. In our tests, the formation energies of CoSb, Co₂P, Zr₂Co, HfCo₂, FeGe, FeSi and Cr₃Si lay about 0.1 to 0.2 eV per atom above measured ones, but those of Pt's alloys with Cr or Fe (CrPt₃, FePt, FePt₃ and Fe₃Pt) lay about as far below.", "r²SCAN can give a metal moments that are too large, or that the real one lacks, and can choose the wrong order."], "values": {"formation_energy_eV_per_atom": -0.159, "energy_above_hull_meV_per_atom": 24, "cohesive_energy_eV_per_atom": 4.59, "band_gap_eV": 0.0, "states_at_fermi_level_per_eV_per_atom": 0.5, "unenhanced_sommerfeld_coefficient_mJ_per_K2_per_mol_of_atoms": 1.19, "density_g_per_cm3": 8.58, "volume_Å3_per_atom": 11.42, "magnetic_order": "ferromagnetic", "kind_of_order_is_decided_in_this_method": true, "net_moment_μB_per_formula_unit": 11.18, "dimensions_of_bonding": 3, "is_polar": false, "nearest_neighbours_Å": {"Fe–Ni": 2.5, "Ni–Ga": 2.5}, "neighbours": {"Fe1": "8 Ni at 2.50 Å and 4 Ga at 2.57 Å [cuboctahedron]", "Fe2": "8 Ni (4 at 2.51 and 4 at 2.54 Å) and 4 Fe at 2.57 Å [cuboctahedron]", "Ni": "6 Fe (2 at 2.50, 2 at 2.51 and 2 at 2.54 Å), 2 Ga at 2.50 Å and 4 Ni at 2.57 Å [cuboctahedron]", "Ga": "8 Ni at 2.50 Å and 4 Fe at 2.57 Å [cuboctahedron]"}, "shortest_distances_of_other_pairs_Å": {"Ga–Ga": 3.63}, "lowest_mixture_of_other_formulas": [{"formula": "FeNi", "space_group": "P4/mmm", "share_of_atoms": 0.623, "formation_energy_eV_per_atom": -0.105, "structure_is_from": "the Materials Project"}, {"formula": "Ni13Ga9", "space_group": "C2/m", "share_of_atoms": 0.306, "formation_energy_eV_per_atom": -0.376, "structure_is_from": "the Materials Project"}, {"formula": "Fe8Ni", "space_group": "I4/mmm", "share_of_atoms": 0.071, "formation_energy_eV_per_atom": -0.044, "structure_is_from": "Alexandria"}], "energy_above_that_mixture_meV_per_atom": 24}, "structure": {"cell": {"a": 3.628, "c": 13.883}, "sites": [["Fe", "2a", 0, 0, 0], ["Fe", "4e", 0, 0, 0.2517], ["Ni", "8g", 0, 0.5, 0.1238], ["Ga", "2b", 0, 0, 0.5]], "relaxed_in": "r²SCAN", "before_relaxation": {"source": "a calculated one from the Alexandria database", "space_group": "I4/mmm", "cell": {"a": 3.589, "c": 14.325}, "sites": [["Fe", "2a", 0, 0, 0], ["Fe", "4e", 0, 0, 0.2521], ["Ni", "8g", 0, 0.5, 0.1261], ["Ga", "2b", 0, 0, 0.5]]}}, "notes_on_the_results": {"notes": ["The relaxed crystal is itself among the listed phases, one from Alexandria."]}, "run_times": {"relaxation_and_ground_state": ["The learned potential PET-OMat, first guess at the structure, which DFT may not use (8 atoms): 10 s on 4 vCPUs (AMD EPYC).", "r²SCAN single point, 3 runs (8 atoms, spin-polarised): from 5 s (100 k-points) to 25 s (1,125 k-points) on 4 vCPUs (AMD EPYC), summing to 43 s.", "r²SCAN single point, 2 runs (16 atoms, 288 k-points, spin-polarised, light settings): 8 to 11 s each on 16 vCPUs (AMD EPYC).", "r²SCAN relaxation (8 atoms, 512 k-points, spin-polarised, 6 steps): 22 s on 4 vCPUs (AMD EPYC 9R14).", "r²SCAN single point, 9 runs (light settings): from 7 s (8 atoms, 400 k-points) to 30 s (16 atoms, 196 k-points, spin-polarised) on 4 vCPUs, summing to 2.5 min.", "r²SCAN single point, 3 runs (16 atoms, spin-polarised): from 9 s (200 k-points, light settings) to 21 s (484 k-points) on 16 vCPUs (AMD EPYC), summing to 40 s.", "r²SCAN relaxation, 2 runs (16 atoms, 200 k-points, spin-polarised): 21 s (5 steps) and 23 s (7 steps) on 16 vCPUs (AMD EPYC).", "r²SCAN single point with band energies (8 atoms, 1,125 k-points, bands at 223 k-points, spin-polarised): 34 s on 4 vCPUs (Intel Xeon 6975P-C).", "Together these used 45 vCPU-minutes."]}}